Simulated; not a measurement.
{"formula": "Sr2IrPt3As4", "space_group": "P-4m2", "property": "plasma frequency and Fermi velocity", "method": {"name": "r²SCAN", "program": "The DFT code and BoltzTraP2 26.3.1", "known_error": "In our tests on 28 metals, its plasma frequencies missed the measured ones by 13% in the median and were mostly too high, most of all in the magnets Fe and FeSn, at 1.7 and 2.6 times the measured."}, "notes": ["BoltzTraP2 interpolated the bands from 1680 irreducible k-points. The sums over the Fermi surface are at 300 K, without spin–orbit coupling. The plasma frequency is Drude's, unscreened. All electrons are taken to have one mean free path λ, which isn't calculated. Correlations that make electrons heavier are left out.", "These are the figures of the magnetic order that is given, and can change much with that order."], "caution": "The crystal's structure or ground state is in some doubt; see the notes after the results.", "values": {"plasma_frequency_eV": 3.78, "rms_fermi_velocity_1e5_m_per_s": 4.06, "resistivity_times_mean_free_path_1e-16_ohm_m2": 16.1, "lowest_plasma_frequency_eV": 2.43, "highest_plasma_frequency_eV": 4.3, "resistivity_times_mean_free_path_along_best_axis_1e-16_ohm_m2": 12.2, "resistivity_times_mean_free_path_along_worst_axis_1e-16_ohm_m2": 43.9, "spin_polarisation_of_current_percent": 12}, "structure": {"cell": {"a": 4.44, "c": 9.998}, "sites": [["Sr", "2g", 0, 0.5, 0.2539], ["Ir", "1a", 0, 0, 0], ["Pt", "1b", 0.5, 0.5, 0], ["Pt", "2g", 0, 0.5, 0.621], ["As", "1c", 0.5, 0.5, 0.5], ["As", "1d", 0, 0, 0.5], ["As", "2g", 0, 0.5, 0.8723]], "relaxed_in": "r²SCAN", "starting_structure": "a calculated one from the Alexandria database"}, "ground_state": {"method": "r²SCAN", "program": "dft", "energy_above_hull_meV_per_atom": 130, "magnetic_order": "ferromagnetic", "kind_of_order_is_decided_in_this_method": false}, "notes_on_the_results": {"notes": ["The plasma frequency is 4.30 eV in the ab plane and 2.43 along c, with a root mean square of 3.78.", "The resistivity times λ is 12.2 × 10⁻¹⁶ Ω m² in the ab plane and 43.9 along c, with a harmonic mean of 16.1.", "The mean plasma frequency is 2.83 eV for the majority spin and 2.50 eV for the minority spin, which add in squares. In these sums the two spins have 0.32 and 0.34 states per eV and atom, with root-mean-square velocities of 4.36 and 3.75 × 10⁵ m/s. With one relaxation time, the current's spin polarisation is 12%, in favour of the majority spin.", "The remaining notes are on the crystal's structure and ground state.", "The magnetic order is undecided, since the lowest states are too close to rank with confidence. DFT often gives a metal weak moments that the real one lacks, so this one's may not be real.", "Spin–orbit coupling takes the ground state's largest spin moment from 0.29 to 0.15 μB."]}, "run_times": {"this_property": ["r²SCAN single point with band energies, 11 runs (10 atoms, 512 k-points, spin-polarised): from 31 s (bands at 50 k-points) to 2.5 min (bands at 660 k-points) on 16 vCPUs, summing to 11 min.", "BoltzTraP2, band interpolation and Boltzmann transport, 5 runs (10 atoms, 11 bands): from 8 s (115 irreducible k-points) to 28 s (1,680 irreducible k-points) on 4 vCPUs (Intel Xeon), summing to 70 s.", "Together these used 3.0 vCPU-hours."]}}